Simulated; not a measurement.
{"formula": "ZnV2S4", "space_group": "Ima2", "property": "magnetic ground state among collinear orders", "method": {"name": "r²SCAN", "program": "dft", "known_error": "On insulators without a U in our tests, it told rightly whether a magnet has a net moment or is an antiferromagnet in 124 of 135, missed measured ordered moments by 0.4 μB on average, and gave an order to 9 of 22 that really have none. Its competing phases and elements may have used any of our builds. Put on one zero, their energies agreed within 0.13 meV per atom in nine of ten, but about one magnetic run in fifty ended in another state."}, "notes": ["The moments are spins alone, and a site's is that within a sphere whose radius is about 0.4 of its atom's shortest bond.", "A label such as V1 counts that element's sites, in the structure's order."], "caution": "Some of these results are doubtful; see the notes after them.", "structure": {"cell": {"a": 7.16, "b": 9.755, "c": 7.188}, "sites": [["Zn", "4b", 0.25, 0.1254, 0], ["V", "4a", 0, 0, 0.4874], ["V", "4b", 0.25, 0.7281, 0.204], ["S", "4b", 0.25, 0.0124, 0.7106], ["S", "4b", 0.25, 0.5171, 0.7517], ["S", "8c", 0.0207, 0.747, 0.9612]], "relaxed_in": "r²SCAN", "starting_structure": "a calculated one from the Alexandria database"}, "values": {"magnetic_order": "ferromagnetic", "kind_of_order_is_decided_in_this_method": true, "net_moment_μB_per_formula_unit": 4.0, "magnetisation_T": 0.37, "site_moments_μB": {"V1": 1.78, "V2": 1.72, "S1": -0.07, "S2": -0.05, "S3": -0.07}, "list_of_orders": [{"order": "parallel spins", "energy_meV_per_magnetic_atom": 0}, {"order": "spins opposed in none of the V1–V2 pairs at 3.25 Å and half of the V2–V2 pairs at 3.62 Å", "energy_meV_per_magnetic_atom": 13.5}, {"order": "spins opposed in none of the V1–V2 pairs at 3.25 Å and all of the V2–V2 pairs at 3.62 Å", "energy_meV_per_magnetic_atom": 24}, {"order": "spins opposed in all of the V1–V2 pairs at 3.25 Å and all of the V2–V2 pairs at 3.62 Å", "energy_meV_per_magnetic_atom": 137}]}, "ground_state": {"method": "r²SCAN", "program": "dft", "energy_above_hull_meV_per_atom": 19}, "notes_on_the_results": {"notes": ["By their coarse meshes of k-points, the list's energies can be several meV off.", "This is the lowest state found from 11 collinear starts. The list's distances and energies, per V, are from rougher runs with fewer k-points, on the structure relaxed from parallel spins. With the two compared states relaxed and with the full k-points, the best other state lies 10.7 meV per V higher. The list leaves out further states, from +76 up. In the list, the state at +137 is a metal.", "Without a U, the gap in r²SCAN of a compound with moments on an open d shell can be several times too narrow."]}}